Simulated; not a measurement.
{"formula": "MgSiF6·6H2O", "space_group": "P2_1/c", "property": "electric field gradients and quadrupole couplings", "method": {"name": "r²SCAN+rVV10", "program": "dft", "known_error": "In our tests on 74 crystals, 83 quadrupole couplings of various elements lay typically 10% from the measured ones, and within 25% four times in five, though small ones can be far off."}, "notes": ["The gradients are for atoms at rest. Vzz is the tensor's principal value of largest size. A coupling is the size of eQVzz/h, for the isotope's tabulated quadrupole moment Q (Stone, IAEA, INDC(NDS)-0833, 2021). A site's number counts its element's sites in the structure's order.", "Our tests had no ²H. Where water or a CH₃, NH₃ or NH₄ group turns, a measured coupling is an average, and can be far smaller.", "The remaining notes are on the crystal's structure and ground state.", "In a crystal of molecules, the gap in r²SCAN+rVV10 was typically 35 to 45% narrower than by G₀W₀ in our tests."], "caution": "The crystal's structure or ground state is in some doubt; see the notes after the results.", "values": {"sites": {"Mg": {"Vzz_1e21_V_per_m2": 0.17, "asymmetry": 0.56, "Vzz_axis": "at 80° to its shortest bond (to O)", "isotope": "25Mg", "quadrupole_coupling_size_MHz": 0.819, "highest_NQR_line_MHz": 0.233}, "H1": {"Vzz_1e21_V_per_m2": 3.84, "asymmetry": 0.14, "isotope": "2H", "quadrupole_coupling_size_MHz": 0.265, "highest_NQR_line_MHz": 0.208}, "H2": {"Vzz_1e21_V_per_m2": 3.88, "asymmetry": 0.13, "isotope": "2H", "quadrupole_coupling_size_MHz": 0.268, "highest_NQR_line_MHz": 0.21}, "H3": {"Vzz_1e21_V_per_m2": 3.79, "asymmetry": 0.13, "isotope": "2H", "quadrupole_coupling_size_MHz": 0.262, "highest_NQR_line_MHz": 0.205}, "H4": {"Vzz_1e21_V_per_m2": 3.89, "asymmetry": 0.12, "isotope": "2H", "quadrupole_coupling_size_MHz": 0.269, "highest_NQR_line_MHz": 0.21}, "H5": {"Vzz_1e21_V_per_m2": 3.8, "asymmetry": 0.12, "isotope": "2H", "quadrupole_coupling_size_MHz": 0.263, "highest_NQR_line_MHz": 0.205}, "H6": {"Vzz_1e21_V_per_m2": 3.86, "asymmetry": 0.12, "isotope": "2H", "quadrupole_coupling_size_MHz": 0.267, "highest_NQR_line_MHz": 0.209}, "Si": {"Vzz_1e21_V_per_m2": 0.124, "asymmetry": 0.56}, "O1": {"Vzz_1e21_V_per_m2": -15.0, "asymmetry": 0.72, "isotope": "17O", "quadrupole_coupling_size_MHz": 9.28, "highest_NQR_line_MHz": 2.57}, "O2": {"Vzz_1e21_V_per_m2": -14.5, "asymmetry": 0.76, "isotope": "17O", "quadrupole_coupling_size_MHz": 8.99, "highest_NQR_line_MHz": 2.48}, "O3": {"Vzz_1e21_V_per_m2": -14.3, "asymmetry": 0.77, "isotope": "17O", "quadrupole_coupling_size_MHz": 8.83, "highest_NQR_line_MHz": 2.43}, "F1": {"Vzz_1e21_V_per_m2": 11.6, "asymmetry": 0.19}, "F2": {"Vzz_1e21_V_per_m2": 11.7, "asymmetry": 0.22}, "F3": {"Vzz_1e21_V_per_m2": 11.8, "asymmetry": 0.2}}}, "structure": {"cell": {"a": 6.339, "b": 9.304, "c": 8.357, "beta": 98.83}, "sites": [["Mg", "2a", 0, 0, 0], ["H", "4e", 0.0476, 0.07, 0.3216], ["H", "4e", 0.1933, 0.5351, 0.2351], ["H", "4e", 0.251, 0.7376, 0.5282], ["H", "4e", 0.2419, 0.6781, 0.7018], ["H", "4e", 0.275, 0.2213, 0.0184], ["H", "4e", 0.3854, 0.1005, 0.1298], ["Si", "2d", 0.5, 0, 0.5], ["O", "4e", 0.0564, 0.5452, 0.2719], ["O", "4e", 0.1691, 0.6772, 0.5909], ["O", "4e", 0.2792, 0.1179, 0.0353], ["F", "4e", 0.2656, 0.0909, 0.4783], ["F", "4e", 0.3737, 0.6452, 0.9065], ["F", "4e", 0.452, 0.5633, 0.1811]], "relaxed_in": "r²SCAN+rVV10", "starting_structure": "a measured one from the Crystallography Open Database"}, "ground_state": {"method": "r²SCAN+rVV10", "program": "dft", "energy_above_hull_meV_per_atom": 3, "magnetic_order": "none"}, "notes_on_the_results": {"notes": ["The remaining notes are on the crystal's structure and ground state.", "Its volume ends 9% smaller and its cell's a ends 7% shorter than in the measured structure from which it began. The calculation leaves out thermal and zero-point expansion."]}, "run_times": {"this_property": ["r²SCAN+rVV10 single point with electric field gradients (52 atoms, 80 k-points): 25 s on 16 vCPUs (Intel Xeon)."]}}